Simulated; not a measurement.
{"formula": "CoNi12Ga3", "space_group": "P4/mmm", "property": "orbital make-up of the electronic states", "method": {"name": "r²SCAN, with Löwdin's projections of the states", "program": "our DFT code", "known_error": "In our tests on 61 crystals, our DFT code and VASP agreed within 0.05 eV on a centre and 1 point on a share nine times in ten, but another choice of orbitals often changes a share by 10 to 60% of itself, and typically moves a centre by 0.1 eV, or by 0.3 for an early metal's d and 0.7 for a metal's p."}, "notes": ["Our DFT code projects the states on free atoms' orbitals, made orthogonal by Löwdin's method, and our own script averages over energy, so counts and shares are approximate.", "A shell's centre is the mean energy of the middle 80% of its filled states, over all its element's atoms, and its marks are the means around their 10% and 90% points. Its count includes its share of the bonds, so a formally empty shell has one too.", "Energies are from the Fermi level, and states are counted down to −12 eV, or −17 for Ga 4s and Ga 4p. A shell may have gaps between its marks, so its centre is a mean and needn't be a level. Weight in a distant band can pull a mark far out, and the centre too.", "Densities of states are of both spins, and are converged to about 5%, except beside narrow peaks and in dips. Those at the Fermi level are averaged over about 0.1 eV, so beside a steep edge they take in its tail.", "The rest of the states lies in shells that aren't named, such as most elements' outer s, or in no orbital, as between the atoms. Most metals' empty p shells aren't projected on, so their neighbours' counts and shares take in part of that weight.", "The remaining notes are on the crystal's structure and ground state.", "r²SCAN puts the magnetic metals Cr, Fe and Co too low in energy beside many of their compounds, so one that has been made can seem unstable, most of all where that element is among its competing phases.", "r²SCAN can give a metal moments that are too large, or that the real one lacks, and can choose the wrong order."], "values": {"filled_shells": {"Co 3d": {"electrons_per_atom": 7.7, "centre_eV": -3.01, "lower_mark_eV": -4.9, "upper_mark_eV": -0.8}, "Ni 3d": {"electrons_per_atom": 8.8, "centre_eV": -2.13, "lower_mark_eV": -4.0, "upper_mark_eV": -0.8}, "Ga 4s": {"electrons_per_atom": 1.3, "centre_eV": -7.52, "lower_mark_eV": -9.9, "upper_mark_eV": -2.3}, "Ga 4p": {"electrons_per_atom": 2.5, "centre_eV": -4.4, "lower_mark_eV": -7.5, "upper_mark_eV": -1.8}}, "states_at_the_fermi_level_per_eV_per_atom": 0.57, "mean_states_per_eV_per_atom_in_ranges_from_the_fermi_level": {"−1.5 to 0 eV": 1.75, "−0.3 to 0 eV": 0.6, "0 to 0.3 eV": 0.71, "0 to 1.5 eV": 0.55}, "shares_at_the_fermi_level_percent": {"Ni 3d": 75, "Co 3d": 11, "Ga 4p": 5, "Ga 4s": 2, "the rest": 7}, "states_at_the_fermi_level_per_eV_per_atom_of_its_element": {"Co 3d": 1.02, "Ni 3d": 0.57, "Ga 4s": 0.067, "Ga 4p": 0.14}}, "structure": {"cell": {"a": 3.523, "c": 14.133}, "sites": [["Co", "1a", 0, 0, 0], ["Ni", "1c", 0.5, 0.5, 0], ["Ni", "1d", 0.5, 0.5, 0.5], ["Ni", "2h", 0.5, 0.5, 0.248], ["Ni", "4i", 0, 0.5, 0.1214], ["Ni", "4i", 0, 0.5, 0.374], ["Ga", "1b", 0, 0, 0.5], ["Ga", "2g", 0, 0, 0.2492]], "relaxed_in": "r²SCAN", "starting_structure": "a calculated one from the Alexandria database"}, "ground_state": {"method": "r²SCAN", "program": "our DFT code", "energy_above_hull_meV_per_atom": 3, "magnetic_order": "ferromagnetic"}, "notes_on_the_results": {"notes": ["Within 1.5 eV of the Fermi level the density of states, per eV and atom and averaged over about 0.1 eV, is highest (2.80) at −1.35 eV. It stays above half of that from −2.12 to −0.63 eV, which reaches beyond those 1.5 eV. Within 1.5 eV of the Fermi level it is lowest (0.34) at +1.15 eV."]}, "run_times": {"this_property": ["Our DFT code, r²SCAN single point with density of states (16 atoms, 300 k-points, 1,805-point k-mesh for the density of states, spin-polarised): 73 s on 16 vCPUs (AMD EPYC)."]}}